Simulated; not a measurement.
{"formula": "Sr2Au4AlSn3", "space_group": "P-4m2", "property": "relaxed structure and formation energy", "method": {"name": "r²SCAN", "program": "our DFT code", "known_error": "On alloys and other crystals with few anions or none in our tests, it missed measured formation enthalpies by 0.05 eV per atom and volumes by 1.5% on average. Its competing phases and elements may have used any of our builds. Put on one zero, their energies agreed within 0.13 meV per atom in nine of ten, but about one magnetic run in fifty ended in another state."}, "notes": ["A learned potential took the relaxation's first steps, and DFT finished it. No distortion of lower symmetry was looked for, except any that an order of spins or orbitals brings, so the crystal may be unstable against one.", "The values with spin–orbit coupling rest on a further run, with no atom moved. All the others leave it out. In our tests on six compounds, our DFT code and VASP differed by 0.01 eV per atom on average in the coupling's effect on the formation energy.", "The hull is built from a list of measured and predicted phases of these elements, in the same method. Most of those were relaxed by a learned potential and then loosely by DFT, which in a few left the potential's cell as it was.", "In our tests the cohesive energies of 22 transition metals missed by 0.4 eV per atom on average, and a compound carries its elements' errors in proportion.", "The states at the Fermi level are averaged over about 0.1 eV.", "A label such as Au1 counts that element's sites, in the structure's order.", "The formation energy is relative to fcc Sr (ferromagnetic in r²SCAN, unlike the real metal; the moments lower that metal by about 8 meV per Sr atom), fcc Au, fcc Al and grey Sn.", "Our list of phases has no other structure of this formula, so none was compared.", "r²SCAN puts grey tin, the reference for Sn, about 0.1 eV per atom too far below white tin, the metal (against the real difference in Mehl et al., arXiv:2010.07168). So a metal's formation energy can be about 0.1 eV too high for each Sn atom, as our fit to measured intermetallics also finds, with a wide scatter. That changes its energy above the hull only where elemental Sn is a competing phase."], "values": {"formation_energy_eV_per_atom": -0.605, "energy_above_hull_meV_per_atom": 23, "cohesive_energy_eV_per_atom": 3.67, "band_gap_eV": 0.0, "states_at_fermi_level_per_eV_per_atom": 0.37, "unenhanced_sommerfeld_coefficient_mJ_per_K2_per_mol_of_atoms": 0.88, "density_g_per_cm3": 9.33, "volume_Å3_per_atom": 23.97, "magnetic_order": "none", "formation_energy_with_spin_orbit_eV_per_atom": -0.621, "band_gap_with_spin_orbit_eV": 0.0, "states_at_fermi_level_with_spin_orbit_per_eV_per_atom": 0.37, "dimensions_of_bonding": 3, "is_polar": false, "nearest_neighbours_Å": {"Au–Al": 2.7, "Au–Sn": 2.7, "Sr–Sn": 3.49}, "neighbours": {"Sr": "6 Sn (4 at 3.49 and 2 at 3.69 Å), 8 Au (4 at 3.57 and 4 at 3.61 Å) and 2 Al at 3.69 Å [1 more Sn at 4.30 Å]", "Au1 and Au2": "4 Sn at 2.76 Å, 4 Au at 3.26 Å and 4 Sr at 3.61 Å", "Au3": "2 Al at 2.70 Å, 3 Sn (2 at 2.70 and 1 at 2.71 Å) and 4 Sr at 3.57 Å", "Al": "4 Au at 2.70 Å, 4 Sn at 3.26 Å and 4 Sr at 3.69 Å [distorted cuboctahedron]", "Sn1": "4 Au at 2.70 Å, 4 Al at 3.26 Å and 4 Sr at 3.69 Å [distorted cuboctahedron]", "Sn2": "5 Au (1 at 2.71 and 4 at 2.76 Å) and 4 Sr at 3.49 Å"}, "lowest_mixture_of_other_formulas": [{"formula": "SrAu2Sn2", "space_group": "P4/nmm", "share_of_atoms": 0.625, "formation_energy_eV_per_atom": -0.585, "structure_is_from": "the Materials Project"}, {"formula": "SrAu3Al2", "space_group": "Pnma", "share_of_atoms": 0.15, "formation_energy_eV_per_atom": -0.698, "structure_is_from": "the Materials Project"}, {"formula": "SrAuSn", "space_group": "Pnma", "share_of_atoms": 0.15, "formation_energy_eV_per_atom": -0.815, "structure_is_from": "the Materials Project"}, {"formula": "AuAl2", "space_group": "Fm-3m", "share_of_atoms": 0.075, "formation_energy_eV_per_atom": -0.483, "structure_is_from": "the Materials Project"}], "energy_above_that_mixture_meV_per_atom": 23}, "structure": {"cell": {"a": 4.605, "c": 11.305}, "sites": [["Sr", "2g", 0, 0.5, 0.2454], ["Au", "1a", 0, 0, 0], ["Au", "1b", 0.5, 0.5, 0], ["Au", "2g", 0, 0.5, 0.6254], ["Al", "1c", 0.5, 0.5, 0.5], ["Sn", "1d", 0, 0, 0.5], ["Sn", "2g", 0, 0.5, 0.8651]], "relaxed_in": "r²SCAN", "before_relaxation": {"source": "a calculated one from the Alexandria database", "space_group": "P-4m2", "cell": {"a": 4.613, "c": 11.579}, "sites": [["Sr", "2g", 0, 0.5, 0.2455], ["Au", "1a", 0, 0, 0], ["Au", "1b", 0.5, 0.5, 0], ["Au", "2g", 0, 0.5, 0.6272], ["Al", "1c", 0.5, 0.5, 0.5], ["Sn", "1d", 0, 0, 0.5], ["Sn", "2g", 0, 0.5, 0.8639]]}}, "notes_on_the_results": {"notes": ["No lower state came from starting with parallel spins."]}, "run_times": {"relaxation_and_ground_state": ["The learned potential PET-MAD, first guess at the structure, which DFT may not use (10 atoms): 14 s on 4 vCPUs (AMD EPYC).", "Our DFT code, r²SCAN single point, 5 runs (10 atoms): from 15 s (36 k-points, spin-polarised) to 31 s (384 k-points) on 4 vCPUs (AMD EPYC), summing to 1.7 min.", "Our DFT code, r²SCAN relaxation (10 atoms, 192 k-points, 5 steps): 13 s on 16 vCPUs (AMD EPYC).", "Our DFT code, r²SCAN single point with band energies (10 atoms, 196 k-points, bands at 101 k-points): 15 s on 16 vCPUs (AMD EPYC).", "Our DFT code, r²SCAN single point with density of states (10 atoms, 147 k-points, 1,176-point k-mesh for the density of states): 15 s on 16 vCPUs (AMD EPYC).", "Our DFT code, r²SCAN+SOC single point with density of states (10 atoms, 147 k-points, 1,176-point k-mesh for the density of states): 46 s on 16 vCPUs (AMD EPYC).", "Together these used 32 vCPU-minutes."]}}